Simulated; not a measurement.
{"formula": "IrTeSe2", "space_group": "P1", "property": "Mössbauer parameters", "of": {"nucleus": "193Ir"}, "method": {"name": "r²SCAN", "program": "dft", "known_error": "These runs use's own PAW data, which differ from the ground state's."}, "notes": ["Spin–orbit coupling is left out, which can move the gradients at and beside Ir and Te. In our tests it moved some heavy elements' by next to nothing, and Bi's in Bi₂Se₃ by over half."], "caution": "The crystal's structure or ground state is in some doubt; see the notes after the results.", "structure": {"cell": {"a": 5.196, "b": 6.092, "c": 6.864, "alpha": 64.72, "beta": 88.47, "gamma": 88.09}, "sites": [["Ir", "1a", 0, 0, 0], ["Ir", "1a", 0.0022, 0.6928, 0.6147], ["Te", "1a", 0.2127, 0.3868, 0.9888], ["Te", "1a", 0.688, 0.9821, 0.3121], ["Se", "1a", 0.1871, 0.0553, 0.6345], ["Se", "1a", 0.2782, 0.7183, 0.3035], ["Se", "1a", 0.8033, 0.6464, 0.9736], ["Se", "1a", 0.8185, 0.3079, 0.6428]], "relaxed_in": "r²SCAN", "starting_structure": "a calculated one from the Alexandria database"}, "values": {"sites": {"Ir1": {"isomer_shift_mm_per_s": -0.76, "quadrupole_splitting_mm_per_s": -1.06, "Vzz_1e21_V_per_m2": -6.48, "asymmetry": 0.6, "Vzz_axis": "at 23° to its shortest bond (to Se)"}, "Ir2": {"isomer_shift_mm_per_s": -0.75, "quadrupole_splitting_mm_per_s": 1.01, "Vzz_1e21_V_per_m2": 6.36, "asymmetry": 0.43, "Vzz_axis": "at 30° to its shortest bond (to Se)"}}, "mean_isomer_shift_mm_per_s": -0.76}, "ground_state": {"method": "r²SCAN", "program": "dft", "energy_above_hull_meV_per_atom": 92, "magnetic_order": "none"}, "notes_on_the_results": {"notes": ["The parameters are for atoms at rest. Velocities are for the γ ray of 73 keV. The splitting has the sign of eQVzz, for the ground level's tabulated quadrupole moment Q of +751 mb (Stone, IAEA, INDC(NDS)-0833, 2021). A site's number counts its element's sites in the structure's order.", "By Löwdin's projections in the DFT code, Ir1's d orbitals hold 8.01 electrons, and dxy + dx²−y² − (dxz + dyz)/2 − dz² is +0.03, with z along the axis of Vzz; Ir2's d orbitals hold 8.00 electrons, and dxy + dx²−y² − (dxz + dyz)/2 − dz² is +0.06, with z along the axis of Vzz. These counts move charge from anions to cations, so they compare only between sites with like neighbours, and to about 0.03 electron. A positive imbalance makes Vzz more positive, but uneven p orbitals, which aren't counted, often outweigh it.", "The isomer shift is against Ir metal, from the density at the nucleus by a straight line that is fitted to the measured shifts of 7 sites. So few sites make the known error itself unsure, and five of them are complex ions, which we calculated in salts of our own choice.", "The remaining notes are on the crystal's structure and ground state.", "The ground state's bands, in r²SCAN, touch or overlap only slightly, and that functional can close a real gap."]}, "run_times": {"this_property": ["r²SCAN single point with electric field gradients (8 atoms, 2,080 k-points): 2.5 min on 16 vCPUs (Intel Xeon).", "r²SCAN single point with electric field gradients on a coarser k-mesh as a check (8 atoms, 972 k-points): 1.9 min on 16 vCPUs (Intel Xeon).", "r²SCAN single point (8 atoms, 480 k-points): 35 s on 16 vCPUs (AMD EPYC).", "Together these used 79 vCPU-minutes."]}}